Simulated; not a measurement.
{"title": "the first reaction of Cl• near the Si–Si back bond of (*O)(*Si)(*SiCl)SiCl, on Si(100)-(2×1), with one Cl on each dimer atom", "sort": "an etchant's first reaction at a bond", "process": "chemical etching, by neutral molecules or atoms in a vacuum, with no ions, light or solvent", "equation": "the surface + Cl(g) → Cl (on its neighbour Si41), with none of the surface's bonds parted", "notation": "A star marks an atom that is bound to the rest of the solid, a dot a dangling bond, and (g) one molecule or atom in the gas.", "surface": "Si(100)-(2×1), with one Cl on each dimer atom. An O atom was put into one of the reacting atom's bonds to the solid.", "molecules": ["Cl, chlorine atom"], "method": {"slab": "The slab was cut from the bulk crystal, with 7 atomic layers and an H-capped back. The lowest 2 layers and their H are held. For this record DFT relaxed all but the 32 held atoms of the slab's 81 (Si₅₆H₁₆OCl₈), in a periodic cell of 10.87 by 10.87 Å at 90° (1.18 nm²) that is 25 Å high.", "dft": "Plane-wave PAW DFT, with a cutoff of 540 eV (around which the plane waves fade out), a 2×2 mesh of k-points shifted from Γ by 0.5 and 0.5 of a step, Gaussian smearing of 0.01 eV and a dipole correction. Each gas is one molecule in a box, at the same cutoff. Structures were converged on r²SCAN+rVV10's own forces, to 0.03 eV/Å unless a doubt says otherwise, by our optimiser, in which a learned potential only chooses the next point. Each energy is then a single point with a search for lower electronic states, magnetic ones included. The values in HSE06-D3(BJ), rev-vdW-DF2 and RPBE are such single points on r²SCAN+rVV10's structures, and not those methods' own minima or saddles. RPBE has no dispersion term, so can put a state that dispersion binds, as it does a large adsorbed molecule, far too high.", "search": "Paths were searched with the potential PET-MAD (PET-MAD-S 1.6, learned from r²SCAN without spin), with D3(BJ) added. From 2 choices of reacting atoms it relaxed 110 poses with the bonds half made, tried to climb from 4 of them to saddles, and drove the bonds from 10 other starts, and found 13 paths, repeats included. The choices were of these sorts: at the reacting atom; at its neighbour. 3 of the lowest paths were then tried in DFT. The record gives one that runs downhill from the gas if there is one, and otherwise the lowest, preferring those without side reactions. Each saddle has a negative curvature in DFT, and was followed down on both sides. A lower path, or another reaction altogether, may exist. Any barrier between the gas and the path's start wasn't searched for in DFT. Beside those counts, a second search from 22 new starts, with another learned potential, offered DFT one further path. Paths that begin after some other reaction were refused.", "zero_point_terms": "They are harmonic, from the vibrations of 8 atoms at and around the reacting bonds, with all the others held.", "warnings": "The optimiser's points go through the program's interface for dynamics, which can warn of a trajectory's energy whenever the search jumps to an unrelated structure. A real change of electronic state at a given structure shows against its single point, and is then listed as a doubt."}, "known_errors": ["For five abstractions of H from silanes and germane by H or Br atoms in the gas, whose measured activation energies are 0.03 to 0.22 eV, r²SCAN+rVV10 and HSE06-D3(BJ) gave no barrier, and CCSD(T) on r²SCAN+rVV10's paths was 67% too low, so all missed our mark. The highest step of one atom's removal didn't predict the measured activation energies of eight whole etches of Si and SiO₂, and missed our mark. Three of those, all by halogens or their atoms, had a stage for which no path to a stable product was found, and the other five were off by 0.8 eV on average (about 80%).", "In a random 44 steps with a whole barrier, a harder search from another seed moved that by a mean 0.04 eV (3%), and lowered no highest saddle by over 0.05 eV, but in two it found only a barrier 0.3 or 0.5 eV (5 or 48%) higher. Of eight with a partial or stray path, it lowered one by 1.05 eV (75% of those barriers' mean). Of 11 with no barrier, it gave a saddle in one. ", "Energies are electronic ones, extrapolated to no smearing, with no zero-point, thermal or entropy terms and no spin–orbit coupling. They hold for this slab and coverage, and the slab's size wasn't varied for this case.", "Only this bond was searched, so the etchant may react more easily at another. "], "doubts": ["Semilocal DFT spreads an unpaired electron too widely, which usually lowers a radical's barriers, and can remove them.", "Spin–orbit coupling is left out. It lowers a free halogen atom more than a bound one, so energies from the gas are too low, slightly for Cl and most for I.", "Some of these results are doubtful; see the notes after them."], "reacting_bonds": {"mechanism_searched": "A search for the cleavage of just this bond found no path from the whole etchant and surface. So this one asked only for the radical's binding to either of its atoms, and the equation tells what followed. A further try then did find a path for that cleavage, which has a record of its own.", "how_the_search_began": "at its neighbour", "bonds_to_form": ["Si41–Cl82"]}, "outcome": "One saddle was found on the path. The etchant first binds elsewhere (Si46–Cl82), so the path starts from there.", "values": [{"quantity": "barrier, from where the etchant first binds", "definition": "The energy of the saddle less that of the path's start.", "eV": {"r²SCAN+rVV10": 0.21, "HSE06-D3(BJ)": 0.44, "rev-vdW-DF2": 0.05, "RPBE": 0.03}, "agreement": "The slab's 3 methods with dispersion span 0.39 eV, or 186% of r²SCAN+rVV10's value.", "zero_point_term_to_add_eV": {"r²SCAN+rVV10": -0.03}}, {"quantity": "saddle's energy from the gas", "definition": "The energy of the saddle less that of the reactants apart. It's negative where the saddle lies below the gas's level.", "eV": {"r²SCAN+rVV10": -1.39, "HSE06-D3(BJ)": -1.12, "rev-vdW-DF2": -1.57, "RPBE": -0.8}, "agreement": "The slab's 3 methods with dispersion agree on the sign, and span 0.45 eV, or 32% of r²SCAN+rVV10's value. RPBE, without dispersion, has the same sign as r²SCAN+rVV10.", "zero_point_term_to_add_eV": {"r²SCAN+rVV10": -0.01}}, {"quantity": "reverse barrier, for a part of the step", "definition": "The energy of the saddle less that of the path's end.", "eV": {"r²SCAN+rVV10": 0.12, "HSE06-D3(BJ)": 0.25, "rev-vdW-DF2": 0.07, "RPBE": 0.06}, "agreement": "The slab's 3 methods with dispersion span 0.18 eV, or 150% of r²SCAN+rVV10's value.", "zero_point_term_to_add_eV": {"r²SCAN+rVV10": -0.02}}, {"quantity": "adsorption energy", "definition": "The energy of the adsorbed complex less that of the reactants apart. It's negative where the gas binds, before it reacts. Only places near the reacting sites were searched.", "eV": {"r²SCAN+rVV10": -0.29, "HSE06-D3(BJ)": -0.21, "rev-vdW-DF2": -0.4, "RPBE": -0.09}, "agreement": "The slab's 3 methods with dispersion agree on the sign, and span 0.19 eV, or 66% of r²SCAN+rVV10's value. RPBE, without dispersion, has the same sign as r²SCAN+rVV10.", "zero_point_term_to_add_eV": {"r²SCAN+rVV10": 0.01}}, {"quantity": "reaction energy", "definition": "The energy of the path's end less that of the reactants apart. It's negative where the step releases energy. The product is the minimum in which this path ends, and may not be the lowest.", "eV": {"r²SCAN+rVV10": -1.52, "HSE06-D3(BJ)": -1.37, "rev-vdW-DF2": -1.64, "RPBE": -0.85}, "agreement": "The slab's 3 methods with dispersion agree on the sign, and span 0.27 eV, or 18% of r²SCAN+rVV10's value. RPBE, without dispersion, has the same sign as r²SCAN+rVV10.", "zero_point_term_to_add_eV": {"r²SCAN+rVV10": 0.01}}], "notes": ["HSE06-D3(BJ)'s values are less sure, since the program warned of the path's start (dispersion reference change)."], "states": {"about": "All of these are r²SCAN+rVV10's, unless a key names another method. An atom's number is its place in the cell, and a bonded neighbour is any atom within about 1.3 times the sum of the covalent radii, which at a saddle can be a mere contact. Energies count from the surface before the step, with any arriving gas far away. An imaginary wavenumber is from DFT's curvature along a direction that the optimiser's model gave, so its size is a lower limit. Bader's charges are left out where their basins were doubtful, and on a slab with covalent bonds between like atoms, where their signs can mislead. Löwdin's are on another scale, and are too positive by the electrons that their orbitals miss, as their mean shows. Atoms' moments are Hirshfeld's. A slab's gap and edges are those of the whole thin slab at its k-points, surface states and underside included, so they aren't the material's own. Those points omit Γ, so they can overstate even the slab's gap, and serve only to compare states. The dipole is the whole cell's, and is positive where its positive end is on top.", "in_order": [{"state": "the surface before the step", "is": "a minimum", "bonded_neighbours_Å": {"Si41": "Si50 2.33, Si37 2.35, Si49 2.35, Si34 2.39"}, "loewdin_charges_e": {"Si41": -0.06, "mean of all atoms": 0.04}, "gap_eV": {"r²SCAN+rVV10": 1.7, "HSE06-D3(BJ)": 2.16}, "band_edges_from_the_vacuum_eV": {"r²SCAN+rVV10": {"highest_filled": -6.28, "lowest_empty": -4.58}, "HSE06-D3(BJ)": {"highest_filled": -6.62, "lowest_empty": -4.46}}, "dipole_e_Å": -0.67}, {"state": "the arriving gas", "is": "an atom of Cl", "bonded_neighbours_Å": {"Cl82": "none"}, "loewdin_charges_e": {"Cl82": 0.01, "mean of all atoms": 0.01}, "moments_muB": {"molecule": 1.0, "Cl82": 1.0}}, {"state": "the adsorbed complex", "is": "a minimum off the path, the lowest that was found with the gas whole, which may lie at another site", "energy_eV": -0.29, "lengths_Å": {"Cl82–Cl73": 2.81, "Cl82–Cl78": 3.49}, "bonded_neighbours_Å": {"Cl73": "Si49 2.05", "Cl78": "Si54 2.05", "Cl82": "none"}, "loewdin_charges_e": {"Cl73": -0.1, "Cl78": -0.17, "Cl82": -0.18, "mean of all atoms": 0.04}, "moments_muB": {"cell": 1.0, "Cl82": 0.77, "Cl73": 0.12}, "gap_eV": {"r²SCAN+rVV10": 0.22, "HSE06-D3(BJ)": 0.75}, "dipole_e_Å": -0.95}, {"state": "the path's start", "is": "a minimum", "energy_eV": -1.61, "lengths_Å": {"Si41–Cl82": 3.09}, "bonded_neighbours_Å": {"Si41": "Si50 2.34, Si37 2.35, Si49 2.35, Si34 2.40", "Cl82": "Si46 2.12"}, "loewdin_charges_e": {"Si41": -0.03, "Cl82": -0.21, "mean of all atoms": 0.05}, "moments_muB": {"cell": 1.0, "Si35": 0.39}, "gap_eV": {"r²SCAN+rVV10": 0.62, "HSE06-D3(BJ)": 0.93}, "dipole_e_Å": -0.76, "other_bonds_since_the_reactants": "Si46–Cl82 formed, and Si35–Si46 parted"}, {"state": "the saddle", "is": "a saddle", "energy_eV": -1.39, "lengths_Å": {"Si41–Cl82": 2.51}, "imaginary_wavenumber_per_cm": 145, "bonded_neighbours_Å": {"Si41": "Si50 2.34, Si49 2.36, Si34 2.43, Si37 2.50, Cl82 2.51", "Cl82": "Si46 2.48, Si41 2.51"}, "loewdin_charges_e": {"Si41": 0.07, "Cl82": -0.25, "mean of all atoms": 0.04}, "gap_eV": {"r²SCAN+rVV10": 0.0, "HSE06-D3(BJ)": 0.0}, "dipole_e_Å": -0.82, "other_bonds_since_the_reactants": "Si46–Cl82 formed"}, {"state": "the path's end", "is": "a minimum", "energy_eV": -1.52, "lengths_Å": {"Si41–Cl82": 2.22}, "bonded_neighbours_Å": {"Si41": "Cl82 2.22, Si50 2.33, Si49 2.39, Si34 2.46, Si37 2.67", "Cl82": "Si41 2.22"}, "loewdin_charges_e": {"Si41": 0.15, "Cl82": -0.23, "mean of all atoms": 0.04}, "moments_muB": {"cell": 1.0, "Si37": 0.25, "Si41": 0.11, "Cl82": 0.11}, "gap_eV": {"r²SCAN+rVV10": 0.24, "HSE06-D3(BJ)": 0.58}, "dipole_e_Å": -0.75}]}, "structures": {"about": "Positions in Å of the reacting groups and the atoms that hold them, with the vacuum along +z. The minima and saddles are r²SCAN+rVV10's. The slab is periodic in its plane, so two bonded atoms may be printed a cell apart.", "the path's start": "Si34 2.72 8.13 12.54; Si37 5.46 5.45 12.25; Si41 4.24 6.75 13.79; Si46 1.59 9.28 14.34; Si49 3.58 5.04 15.27; Si50 6.05 7.67 14.95; Cl82 2.59 8.26 15.92", "the saddle": "Si34 2.73 8.13 12.44; Si37 5.41 5.48 12.31; Si41 4.14 6.85 13.96; Si46 1.41 9.45 13.96; Si49 3.60 5.00 15.32; Si50 6.07 7.68 14.99; Cl82 2.70 8.10 15.60", "the path's end": "Si34 2.75 8.13 12.47; Si37 5.40 5.47 12.33; Si41 4.09 6.91 14.15; Si46 1.32 9.55 13.76; Si49 3.66 4.90 15.36; Si50 6.11 7.67 15.02; Cl82 2.80 7.85 15.69"}, "notes_on_the_results": {"doubts": ["By the path's start, Si35–Si46 parted too. The search didn't ask for that, and the energies include it.", "A lower electronic state turned up at the path's start, and was relaxed there. The path itself was followed in a higher one.", "In the saddle the total moment doesn't fit the number of electrons, since levels are partly filled over the k-points. That is no true spin state of one reacting site.", "The single point of the path's end has a force of 0.23 eV/Å, where the run that made its structure had 0.01.", "The program warned of the electronic state or energy of the path's end (changed spin)."]}, "run_times": ["relaxations with the learned potential PET-MAD and D3(BJ) (81 atoms): 42 s on 8 vCPUs (Intel Xeon).", "r²SCAN+rVV10 relaxation, with the learned potential PET-MAD choosing the steps, 11 runs (81 to 82 atoms): 53 to 2,660 s each on 16 vCPUs (AMD EPYC, Intel Xeon).", "r²SCAN+rVV10 single point, with a search for lower electronic states, 16 runs (81 to 82 atoms): 125 to 959 s each on 16 vCPUs (AMD EPYC, AMD EPYC 9755, Intel Xeon, Intel Xeon 6975P-C, Intel Xeon Platinum 8488C).", "search for the step's paths with the learned potential PET-MAD and D3(BJ), 2 runs (82 atoms): 991 to 1,040 s each on 16 vCPUs (AMD EPYC, Intel Xeon).", "starts for a second search with the learned potential PET-MAD and D3(BJ), 2 runs (82 atoms): 109 to 188 s each on 8 vCPUs (AMD EPYC).", "searches for saddles and their ends with a learned potential, and not DFT, 2 runs (82 atoms): 119 to 148 s each on one shared H100.", "r²SCAN+rVV10 relaxation of a molecule in the DFT code, with the learned potential PET-MAD choosing the steps (1 atoms): 320 s on 8 vCPUs (Intel Xeon).", "r²SCAN+rVV10 single point of a molecule in the DFT code, with a search for lower electronic states (1 atoms): 499 s on 8 vCPUs (Intel Xeon).", "r²SCAN+rVV10 search for saddles and their ends in the DFT code, with the learned potential PET-MAD choosing the steps, 2 runs (82 atoms): 2,668 to 5,184 s each on 16 vCPUs (Intel Xeon).", "search for the lowest product with the learned potential PET-MAD and D3(BJ) (82 atoms): 119 s on 16 vCPUs (AMD EPYC).", "rev-vdW-DF2 single point of a molecule in the DFT code, with a search for lower electronic states (1 atoms): 157 s on 8 vCPUs (Intel Xeon).", "RPBE single point of a molecule in the DFT code, with a search for lower electronic states (1 atoms): 74 s on 8 vCPUs (Intel Xeon).", "HSE06-D3(BJ) single point of a molecule in the DFT code, with a search for lower electronic states (1 atoms): 78 s on 8 vCPUs (Intel Xeon).", "rev-vdW-DF2 single point, with a search for lower electronic states, 5 runs (81 to 82 atoms): 91 to 154 s each on 16 vCPUs (AMD EPYC, Intel Xeon).", "RPBE single point, with a search for lower electronic states, 5 runs (81 to 82 atoms): 39 to 178 s each on 16 vCPUs (AMD EPYC, Intel Xeon).", "HSE06-D3(BJ) single point, with a search for lower electronic states, 3 runs (81 to 82 atoms): 407 to 1,214 s each on 16 vCPUs (Intel Xeon, Intel Xeon 6975P-C).", "r²SCAN+rVV10 force constants by finite differences in the DFT code, 9 runs (81 to 82 atoms): 700 to 2,431 s each on 16 vCPUs (AMD EPYC 9755, Intel Xeon 6975P-C).", "r²SCAN+rVV10 force constants by finite differences in the DFT code (1 atoms): 235 s on 8 vCPUs (Intel Xeon).", "HSE06-D3(BJ) single point, with a search for lower electronic states, 2 runs (82 atoms): 19 to 20 s each on one H100.", "single points on a second search's paths with the learned potential PET-MAD and D3(BJ) (82 atoms): 25 s on 4 vCPUs (Intel Xeon).", "rev-vdW-DF2 single points on 3 structures in the DFT code, with a search for lower electronic states (82 atoms): 562 s on 16 vCPUs (Intel Xeon).", "RPBE single points on 3 structures in the DFT code, with a search for lower electronic states (82 atoms): 215 s on 16 vCPUs (Intel Xeon 6975P-C).", "HSE06-D3(BJ) single points on 3 structures in the DFT code, with a search for lower electronic states (82 atoms): 48 s on one H100.", "search for open lines to the bond with the learned potential PET-MAD and D3(BJ) (82 atoms): 870 s on 16 vCPUs (AMD EPYC).", "r²SCAN+rVV10 search for a direct attack in the DFT code, with the learned potential PET-MAD choosing the steps, 5 runs (82 atoms): 1,733 to 4,485 s each on 16 vCPUs (AMD EPYC, Intel Xeon).", "first guesses at the step's saddles with the learned potential PET-MAD and D3(BJ) (82 atoms): 218 s on 16 vCPUs (AMD EPYC).", "relaxations with a learned potential, and not DFT (82 atoms): 21 s on one shared H100.", "checks of the proposed structures with the learned potential PET-MAD and D3(BJ) (82 atoms): 16 s on 8 vCPUs (AMD EPYC).", "search for an intact product with the learned potential PET-MAD and D3(BJ) (82 atoms): 247 s on 16 vCPUs (AMD EPYC).", "rev-vdW-DF2 single points on 2 structures in the DFT code, with a search for lower electronic states (82 atoms): 202 s on 16 vCPUs (Intel Xeon).", "RPBE single points on 2 structures in the DFT code, with a search for lower electronic states (82 atoms): 237 s on 16 vCPUs (Intel Xeon).", "HSE06-D3(BJ) single points on 2 structures in the DFT code, with a search for lower electronic states (82 atoms): 53 s on one H100.", "single points of a molecule or a capped cluster in HSE06-D3(BJ), ωB97M-V, r²SCAN+rVV10, in a triple-zeta basis, in the DFT code, 4 runs (1 to 24 atoms): 4 to 603 s each on 8 vCPUs (AMD EPYC, Intel Xeon).", "CCSD(T) of a molecule or a capped cluster in a triple-zeta basis, with MP2 in a quadruple-zeta one, in the DFT code, 3 runs (23 to 24 atoms): 104 to 2,117 s each on 32 vCPUs (AMD EPYC).", "CCSD(T) of a molecule or a capped cluster in a triple-zeta basis, with MP2 in a quadruple-zeta one, in the DFT code (1 atoms): 3 s on 8 vCPUs (AMD EPYC)."]}